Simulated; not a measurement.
{"formula": "SrYZn2", "space_group": "P4/mmm", "property": "relaxed structure and formation energy", "method": {"name": "r²SCAN", "program": "dft", "known_error": "On alloys and other crystals with few anions or none in our tests, it missed measured formation enthalpies by 0.05 eV per atom and volumes by 1.5% on average. Its competing phases and elements may have used any of our builds. Put on one zero, their energies agreed within 0.13 meV per atom in nine of ten, but about one magnetic run in fifty ended in another state."}, "notes": ["A learned potential took the relaxation's first steps, and DFT finished it. No distortion of lower symmetry was looked for, except any that an order of spins or orbitals brings, so the crystal may be unstable against one.", "The hull is built from a list of measured and predicted phases of these elements, in the same method. Most of those were relaxed by a learned potential and then loosely by DFT, which in a few left the potential's cell as it was.", "In our tests the cohesive energies of 22 transition metals missed by 0.4 eV per atom on average, and a compound carries its elements' errors in proportion.", "The states at the Fermi level are averaged over about 0.1 eV.", "The formation energy is relative to fcc Sr (ferromagnetic in r²SCAN, unlike the real metal; the moments lower that metal by about 8 meV per Sr atom), hcp Y (ferromagnetic in r²SCAN, unlike the real metal; the moments lower that metal by about 40 meV per Y atom) and hcp Zn."], "structure": {"cell": {"a": 5.268, "c": 3.646}, "sites": [["Sr", "1a", 0, 0, 0], ["Y", "1c", 0.5, 0.5, 0], ["Zn", "2e", 0, 0.5, 0.5]], "relaxed_in": "r²SCAN", "before_relaxation": {"source": "a calculated one from the Alexandria database", "space_group": "P4/mmm", "cell": {"a": 5.277, "c": 3.694}, "sites": [["Sr", "1a", 0, 0, 0], ["Y", "1c", 0.5, 0.5, 0], ["Zn", "2e", 0, 0.5, 0.5]]}}, "values": {"formation_energy_eV_per_atom": -0.226, "energy_above_hull_meV_per_atom": 113, "cohesive_energy_eV_per_atom": 2.44, "band_gap_eV": 0.0, "states_at_fermi_level_per_eV_per_atom": 0.56, "unenhanced_sommerfeld_coefficient_mJ_per_K2_per_mol_of_atoms": 1.31, "density_g_per_cm3": 5.04, "volume_Å3_per_atom": 25.29, "magnetic_order": "none", "dimensions_of_bonding": 3, "is_polar": false, "nearest_neighbours_Å": {"Sr–Zn": 3.2, "Y–Zn": 3.2}, "neighbours": {"Sr": "8 Zn at 3.20 Å, 2 Sr at 3.65 Å and 4 Y at 3.72 Å", "Y": "8 Zn at 3.20 Å, 2 Y at 3.65 Å and 4 Sr at 3.72 Å", "Zn": "4 Sr at 3.20 Å and 4 Y at 3.20 Å"}, "shortest_distances_of_other_pairs_Å": {"Zn–Zn": 3.65}, "lowest_mixture_of_other_formulas": [{"formula": "YZn2", "space_group": "Imma", "share_of_atoms": 0.75, "formation_energy_eV_per_atom": -0.453, "structure_is_by_analogy": true}, {"formula": "Sr", "share_of_atoms": 0.25}], "energy_above_that_mixture_meV_per_atom": 113}, "notes_on_the_results": {"notes": ["Another structure of this formula, one built by analogy with a form of YMgZn₂, in space group Fm-3m, lies 29 meV per atom above the crystal.", "No lower state came from starting with parallel or opposed spins."]}, "run_times": {"relaxation_and_ground_state": ["The learned potential PET-MAD, first guess at the structure, which DFT may not use (4 atoms): 19 s on 4 vCPUs (AMD EPYC).", "r²SCAN single point, 11 runs: from 5 s (4 atoms, 320 k-points, light settings) to 17 s (8 atoms, 150 k-points, spin-polarised, light settings) on 4 vCPUs (Intel Xeon), summing to 1.8 min.", "r²SCAN relaxation (4 atoms, 350 k-points, 4 steps): 10 s on 4 vCPUs (Intel Xeon).", "r²SCAN relaxation (4 atoms, 2,106 k-points, 5 steps): 15 s on 16 vCPUs (Intel Xeon).", "r²SCAN single point with band energies (4 atoms, 432 k-points, bands at 213 k-points): 16 s on 4 vCPUs (Intel Xeon).", "Together these used 14 vCPU-minutes."]}}